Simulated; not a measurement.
{"material": "amorphous Ge₄₆Se₅₄", "family": "selector and phase-change alloys", "design": {"base": "Ge", "second": "Se", "second_percent": 54, "third": null, "third_percent": 0, "fourth": null, "fourth_percent": 0}, "nominal_atomic_percent": {"Ge": 46.0, "Se": 54.0}, "method": "One cell of this glass, which learned potentials quenched from the melt and DFT then relaxed. One cell's values scatter about the glass's. The melts were cooled under a load, which was chosen to bring six trial glasses near their measured densities. So fast a quench leaves more disorder than a real glass has, and the composition may really crystallise or unmix. VASP then calculated the cells in r²SCAN+rVV10 at one k-point, without spin. A cell counts as relaxed if no force is over 0.15 eV/Å. A learned potential proposes how the ions follow a strain or a field, and directions in which it slides are pinned. That can leave one cell's modulus a fifth too high. The moduli are Voigt's averages, an upper bound. Neighbours are counted within 0.4 Å of the sum of their covalent radii but not across four-membered rings, and their means are over the atoms. The mean bond length averages each kind of bond's median. The formation energy is from the elements' crystals and molecules, whose runs had their own cutoff and k-meshes, with no correction. The electrons' responses are plain r²SCAN's. The spectrum is of independent electrons on a finer mesh, with the empty bands raised by HSE06's shift. Tauc's line is fitted where α is 100,000 to 400,000 per cm. The index is at 1550 nm, from that spectrum alone. The index leaves out the defects' absorption, below the Tauc gap or under 0.25 eV in r²SCAN. A nearly gapless cell's index can be a fifth from the others'.", "check_against_measurements": {"summary": "Against measurements on chalcogenide films and glasses, this method's mean error, and its root-mean-square error in a change, were: density 3% low and 4% (32 cases, and 1 with no value); Young's modulus 14% low and 20% (32 cases); index 7% high and 11% (18 cases); dielectric constant κ 4% high and 24% (8 cases, and 2 with no value); Tauc gap 22% low and 29% (27 cases). Over amorphous materials of all sorts, they were 1% high and 2% for 50 bond lengths, and 1% high and 13% for 53 coordination numbers. Between like materials the Tauc gap did no better than predicting no change. There were too few cases to judge dielectric constant κ. No formation energy or thermal conductivity was compared.", "properties": {"density": {"bar": "met", "least_change_taken_as_resolved": "10%"}, "Young's modulus": {"bar": "missed, with an error in a change of 20%, against a bar of 13% and 44% for predicting no change", "least_change_taken_as_resolved": "22%"}, "refractive index": {"bar": "missed, with an error in a change of 11%, against a bar of 3.5% and 22% for predicting no change", "least_change_taken_as_resolved": "13%"}, "mean bond length": {"bar": "missed, with an error in a change of 2.7% among films, against a bar of 2% and 22% for predicting no change", "least_change_taken_as_resolved": "4%"}, "mean coordination number": {"bar": "missed, with an error in a change of 13% (15% among films), against a bar of 10% and 69% for predicting no change", "least_change_taken_as_resolved": "17%"}}, "failed": {"Tauc gap, between like materials": "an error in a change of 29%, against a bar of 9% and 24% for predicting no change"}}, "atoms_in_the_cell": {"Ge": 46, "Se": 54}, "density_g_per_cm3": 4.611, "youngs_modulus_gpa": 25.296, "mean_coordination": 2.88, "mean_bond_length_angstrom": 2.445, "formation_energy_ev_per_atom": -0.152, "static_dielectric_constant": 16.131, "refractive_index": 3.118, "tauc_gap_ev": 1.014, "bulk_modulus_gpa": 18.047, "shear_modulus_gpa": 9.987, "electronic_dielectric_constant": 9.053, "hse06_gap_between_levels_at_gamma_ev": 1.367, "failures": [], "structure_from_the_learned_potential": {"cubic_cell_side_angstrom": 13.981, "positions_angstrom": {"Ge": [[8.845, 3.653, 11.422], [1.872, 13.283, 11.739], [9.992, 1.799, 5.168], [11.406, 6.357, 4.168], [0.825, 9.761, 11.379], [12.422, 2.885, 4.496], [6.671, 8.191, 0.294], [5.399, 12.9, 5.358], [8.286, 10.062, 0.872], [10.388, 0.394, 7.262], [8.182, 4.74, 6.249], [11.985, 8.353, 2.895], [9.669, 5.3, 9.767], [6.884, 7.652, 7.696], [8.625, 4.07, 2.346], [4.127, 5.571, 1.609], [13.294, 12.868, 5.553], [0.151, 9.444, 0.396], [10.075, 11.13, 9.013], [3.69, 8.46, 5.77], [2.063, 2.919, 0.022], [11.858, 13.228, 3.456], [1.085, 5.914, 5.223], [13.89, 9.378, 4.076], [3.016, 12.749, 6.196], [9.924, 0.705, 9.767], [4.963, 1.234, 7.741], [7.862, 7.008, 9.896], [13.025, 3.769, 9.954], [7.006, 5.937, 13.261], [9.172, 6.606, 5.054], [12.734, 8.234, 8.237], [7.875, 9.07, 11.277], [6.601, 2.273, 11.489], [1.649, 5.49, 11.52], [13.723, 10.448, 6.403], [11.672, 11.519, 1.548], [8.675, 12.297, 11.845], [5.663, 7.237, 4.063], [1.767, 2.225, 6.322], [9.551, 1.297, 1.538], [13.76, 2.001, 13.277], [6.292, 12.437, 2.465], [2.646, 2.406, 10.108], [3.406, 13.697, 0.442], [7.564, 12.76, 0.301]], "Se": [[12.703, 7.588, 0.808], [5.56, 2.947, 9.24], [9.235, 5.097, 13.371], [11.257, 4.44, 2.761], [7.742, 10.911, 9.7], [5.676, 0.461, 3.609], [0.74, 10.778, 2.321], [6.644, 13.61, 7.238], [10.094, 13.11, 0.341], [1.413, 7.571, 3.547], [1.901, 5.185, 0.9], [7.295, 1.222, 0.563], [6.147, 5.775, 11.021], [1.466, 13.888, 4.75], [6.047, 5.581, 6.83], [5.868, 4.313, 0.577], [1.155, 13.018, 13.969], [7.784, 2.912, 4.788], [1.286, 3.733, 4.276], [12.786, 5.961, 6.042], [3.439, 1.763, 1.624], [1.871, 11.512, 10.189], [7.639, 0.269, 10.375], [3.392, 3.671, 12.117], [12.797, 0.529, 7.269], [11.887, 6.116, 9.916], [11.052, 12.691, 10.56], [13.463, 4.359, 12.37], [6.328, 10.956, 4.404], [0.789, 8.14, 9.689], [4.421, 5.158, 3.881], [2.101, 8.85, 13.182], [3.032, 13.873, 8.321], [8.624, 8.545, 6.252], [4.67, 7.969, 1.655], [2.206, 10.537, 6.712], [9.626, 9.538, 12.856], [12.994, 10.631, 12.653], [9.622, 3.811, 7.859], [2.471, 6.691, 6.979], [1.414, 4.408, 9.163], [10.078, 9.888, 2.788], [5.813, 9.437, 12.396], [9.998, 11.98, 6.82], [4.185, 2.438, 5.864], [9.45, 13.825, 3.808], [10.985, 9.153, 9.763], [4.191, 11.747, 1.484], [10.731, 2.126, 11.492], [12.85, 1.255, 2.664], [8.038, 6.51, 2.947], [4.132, 13.927, 12.136], [5.049, 9.085, 7.82], [0.49, 1.119, 10.985]]}}, "structure_relaxed_by_dft": {"cubic_cell_side_angstrom": 13.992, "positions_angstrom": {"Ge": [[8.764, 3.646, 11.483], [1.827, 13.271, 11.732], [10.1, 1.899, 5.18], [11.433, 6.347, 4.268], [0.75, 9.747, 11.41], [12.656, 2.887, 4.515], [6.631, 8.226, 0.278], [5.451, 12.853, 5.381], [8.302, 10.067, 0.814], [10.388, 0.413, 7.259], [8.183, 4.711, 6.265], [11.943, 8.39, 3.006], [9.574, 5.287, 9.8], [6.853, 7.652, 7.699], [8.792, 4.098, 2.327], [4.055, 5.601, 1.592], [13.34, 12.885, 5.53], [0.13, 9.446, 0.452], [10.163, 11.146, 9.007], [3.67, 8.439, 5.743], [2.01, 2.9, 13.988], [11.986, 13.271, 3.4], [1.077, 5.88, 5.282], [13.862, 9.392, 4.153], [3.081, 12.671, 6.216], [9.94, 0.721, 9.79], [4.983, 1.22, 7.796], [7.783, 6.998, 9.894], [12.854, 3.775, 9.918], [6.935, 5.957, 13.273], [9.18, 6.596, 5.119], [12.809, 8.358, 8.111], [7.907, 9.033, 11.273], [6.557, 2.209, 11.57], [1.554, 5.51, 11.51], [13.733, 10.506, 6.451], [11.7, 11.557, 1.499], [8.723, 12.253, 11.895], [5.661, 7.275, 4.042], [1.816, 2.102, 6.343], [9.685, 1.395, 1.475], [13.695, 1.996, 13.284], [6.375, 12.496, 2.471], [2.497, 2.414, 10.006], [3.434, 13.737, 0.395], [7.602, 12.911, 0.314]], "Se": [[12.673, 7.613, 0.909], [5.667, 2.914, 9.262], [9.194, 5.162, 13.375], [11.362, 4.481, 2.784], [7.833, 10.849, 9.657], [5.704, 0.458, 3.659], [0.736, 10.764, 2.393], [6.659, 13.596, 7.286], [10.178, 13.171, 0.23], [1.342, 7.55, 3.605], [1.822, 5.186, 0.873], [7.367, 1.343, 0.696], [6.036, 5.795, 11.045], [1.537, 13.81, 4.727], [6.038, 5.583, 6.822], [5.767, 4.329, 0.556], [1.173, 13.023, 0.0], [7.84, 2.939, 4.714], [1.325, 3.709, 4.276], [12.802, 5.805, 6.131], [3.459, 1.787, 1.592], [1.81, 11.475, 10.199], [7.679, 0.225, 10.48], [3.273, 3.643, 12.045], [12.823, 0.596, 7.188], [11.785, 6.096, 9.885], [11.094, 12.72, 10.569], [13.371, 4.325, 12.368], [6.45, 10.961, 4.364], [0.718, 8.123, 9.708], [4.368, 5.211, 3.876], [2.04, 8.807, 13.194], [3.007, 13.883, 8.304], [8.664, 8.539, 6.336], [4.607, 7.994, 1.641], [2.214, 10.483, 6.778], [9.66, 9.349, 12.858], [12.962, 10.652, 12.737], [9.535, 3.732, 7.919], [2.458, 6.701, 7.02], [1.235, 4.435, 9.144], [10.089, 9.967, 2.792], [5.834, 9.484, 12.346], [10.057, 11.992, 6.818], [4.219, 2.468, 5.935], [9.617, 13.939, 3.731], [11.156, 9.204, 9.754], [4.32, 11.789, 1.367], [10.719, 2.189, 11.511], [13.065, 1.263, 2.63], [8.077, 6.496, 2.985], [4.086, 13.962, 12.066], [5.032, 9.098, 7.789], [0.437, 1.086, 10.978]]}}, "run_times": ["melt and quench on a learned NEP in LAMMPS, and an anneal on PET-MAD-S 1.6, 6 runs (100 atoms): 756 to 1,267 s each on 4 vCPUs (AMD EPYC, Intel Xeon).", "r²SCAN+rVV10 relaxation in VASP, 6 runs (100 atoms): 321 to 1,048 s each on 16 vCPUs (AMD EPYC, Intel Xeon).", "r²SCAN response to a field in VASP, 4 runs (100 atoms): 1,077 to 2,839 s each on 16 vCPUs (AMD EPYC, Intel Xeon).", "r²SCAN+rVV10 force constants in VASP, 4 runs (100 atoms): 495 to 800 s each on 16 vCPUs (AMD EPYC).", "r²SCAN+rVV10 elastic constants in VASP, 6 runs (100 atoms): 774 to 1,300 s each on 16 vCPUs (AMD EPYC, Intel Xeon).", "HSE06 levels in VASP, 4 runs (100 atoms): 120 to 231 s each on 16 vCPUs (AMD EPYC, Intel Xeon).", "r²SCAN optical spectrum in VASP, 4 runs (100 atoms): 420 to 1,286 s each on 16 vCPUs (AMD EPYC, Intel Xeon)."]}